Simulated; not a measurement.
{"formula": "ScZr6In", "space_group": "P4/mmm", "property": "orbital make-up of the electronic states", "method": {"name": "r²SCAN, with Löwdin's projections of the states", "program": "our DFT code", "known_error": "In our tests on 61 crystals, our DFT code and VASP agreed within 0.05 eV on a centre and 1 point on a share nine times in ten, but another choice of orbitals often changes a share by 10 to 60% of itself, and typically moves a centre by 0.1 eV, or by 0.3 for an early metal's d and 0.7 for a metal's p."}, "notes": ["Our DFT code projects the states on free atoms' orbitals, made orthogonal by Löwdin's method, and our own script averages over energy, so counts and shares are approximate.", "A shell's centre is the mean energy of the middle 80% of its filled states, over all its element's atoms, and its marks are the means around their 10% and 90% points. Its count includes its share of the bonds, so a formally empty shell has one too.", "Energies are from the Fermi level, and states are counted down to −17 eV. A shell may have gaps between its marks, so its centre is a mean and needn't be a level. Weight in a distant band can pull a mark far out, and the centre too.", "Densities of states are of both spins, and are converged to about 5%, except beside narrow peaks and in dips. Those at the Fermi level are averaged over about 0.1 eV, so beside a steep edge they take in its tail.", "The rest of the states lies in shells that aren't named, such as most elements' outer s, or in no orbital, as between the atoms. Most metals' empty p shells aren't projected on, so their neighbours' counts and shares take in part of that weight.", "The d shell of Sc is wide enough to take in part of the neighbours' states, so its weight in the filled states and at the Fermi level can be too high.", "These states are calculated without spin–orbit coupling, which would split In 5p."], "values": {"filled_shells": {"Sc 3d": {"electrons_per_atom": 1.7, "centre_eV": -1.19, "lower_mark_eV": -2.4, "upper_mark_eV": -0.2}, "Zr 4d": {"electrons_per_atom": 3.1, "centre_eV": -1.32, "lower_mark_eV": -2.8, "upper_mark_eV": -0.3}, "In 5s": {"electrons_per_atom": 1.1, "centre_eV": -6.21, "lower_mark_eV": -7.0, "upper_mark_eV": -3.9}, "In 5p": {"electrons_per_atom": 2.5, "centre_eV": -2.28, "lower_mark_eV": -3.8, "upper_mark_eV": -0.7}}, "states_at_the_fermi_level_per_eV_per_atom": 1.05, "mean_states_per_eV_per_atom_in_ranges_from_the_fermi_level": {"−1.5 to 0 eV": 1.23, "−0.3 to 0 eV": 1.12, "0 to 0.3 eV": 1.15, "0 to 1.5 eV": 1.13}, "shares_at_the_fermi_level_percent": {"Zr 4d": 72, "Sc 3d": 9, "In 5p": 5, "In 5s": 1, "the rest": 14}, "states_at_the_fermi_level_per_eV_per_atom_of_its_element": {"Sc 3d": 0.78, "Zr 4d": 1.01, "In 5s": 0.044, "In 5p": 0.4}}, "structure": {"cell": {"a": 4.496, "c": 9.094}, "sites": [["Sc", "1a", 0, 0, 0], ["Zr", "1c", 0.5, 0.5, 0], ["Zr", "1d", 0.5, 0.5, 0.5], ["Zr", "4i", 0, 0.5, 0.2519], ["In", "1b", 0, 0, 0.5]], "relaxed_in": "r²SCAN", "starting_structure": "a calculated one from the Alexandria database"}, "ground_state": {"method": "r²SCAN", "program": "our DFT code", "energy_above_hull_meV_per_atom": 56, "magnetic_order": "none"}, "notes_on_the_results": {"notes": ["Within 1.5 eV of the Fermi level the density of states, per eV and atom and averaged over about 0.1 eV, is highest (1.50) at −1.35 eV. Within 1.5 eV of the Fermi level it is lowest (0.89) at +1.30 eV."]}, "run_times": {"this_property": ["Our DFT code, r²SCAN single point with density of states (8 atoms, 256 k-points, 1,800-point k-mesh for the density of states): 16 s on 16 vCPUs (AMD EPYC)."]}}